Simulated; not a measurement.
{"formula": "NaTlSrF6", "space_group": "P-31c", "property": "spin–orbit splittings at the band edges", "method": {"name": "r²SCAN with spin–orbit coupling", "program": "dft", "known_error": "In our tests on 11 semiconductors with no atom heavier than tellurium, r²SCAN's split-off energies were typically 5% under the measured ones (in Carrier and Wei, arXiv:cond-mat/0403409), while its gaps are usually too narrow, and its spin splittings have had only one test against measurement (Sakano et al., arXiv:1205.3005)."}, "notes": ["The bands, and so the gap, were made self-consistent with spin–orbit coupling, with no atom moved.", "The crystal has an inversion, which with time reversal keeps every level twofold, so no band's spins are split.", "The remaining notes are on the crystal's structure and ground state.", "The gap of a halide in r²SCAN is typically 25 to 35% too narrow, by our tests."], "structure": {"cell": {"a": 5.77, "c": 10.319}, "sites": [["Na", "2c", "1/3", "2/3", 0.25], ["Tl", "2d", "2/3", "1/3", 0.25], ["Sr", "2b", 0, 0, 0], ["F", "12i", 0.0144, 0.3523, 0.6361]], "relaxed_in": "r²SCAN", "starting_structure": "a calculated one from the Alexandria database"}, "values": {"r²SCAN_gap_without_the_coupling_eV": 4.46, "r²SCAN_gap_with_the_coupling_eV": 4.44, "valence_top_at": "Γ", "conduction_bottom_at": "Γ", "valence_spin_splitting_meV": 0, "valence_spin_splitting_coefficient_α_eV_Å": 0, "conduction_spin_splitting_meV": 0, "conduction_spin_splitting_coefficient_α_eV_Å": 0}, "ground_state": {"method": "r²SCAN", "program": "dft", "energy_above_hull_meV_per_atom": 52, "magnetic_order": "none"}, "notes_on_the_results": {"notes": ["Without the coupling, neither edge is a threefold level that lies clear of the other bands, so no split-off energy is given."]}, "run_times": {"this_property": ["r²SCAN+SOC single point with band energies (18 atoms, 48 k-points, with a search for the band edges over many further k-points): 12 s on 16 vCPUs (AMD EPYC)."]}}